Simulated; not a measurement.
{"material": "ZnO with La on 8.33% of the cation sites and compensating vacancies on 4.17% of the cation sites, stress-free", "series": ["ZnO with 4 X on cation sites and 2 cation vacancies, in a cell of 48 formula units, stress-free: the element X changes", "ZnO with 2n La on cation sites and n cation vacancies, in a cell of 48 formula units, stress-free: the number n changes"], "method": "Plane-wave PAW DFT in our DFT code, with static nuclei, in a neutral periodic cell of 48 formula units, Zn42La4O48. Structures were searched with the learned potential PET-MAD, which also proposed the steps, and relaxed on r²SCAN+rVV10's forces at the k-point (¼, ¼, ¼). Values in r²SCAN, PBEsol and LDA are each relaxed again in that functional, on its own lattice, and HSE06's are single points on the r²SCAN+rVV10 structures. Energies, gaps and charges are taken on four k-points that include Γ, after a search for lower electronic states, which also tries spin in the main method, and in the others if the gap is narrow. A gap is between the last filled and the first empty level there, a defect's included. The smooth cutoff is centred at 570 eV, or 510 eV in HSE06. The cell's size and c/a are free, and it keeps its hexagonal or cubic shape. The cations are in one fixed quasi-random arrangement. Coordinations are Hoppe's effective ones, with their weighted bond lengths. PET-MAD tried each compensating vacancy or guest anion on each site in turn, separately in each stress-free phase. The layered structure is the wurtzite's own cell, relaxed with each column's mean buckling held at zero, so it needn't be a minimum. Rock salt and zinc blende have a quasi-random arrangement of their own. Two cells' levels are lined up by the mean electrostatic potential at their O atoms. There is no vibrational, surface or interface energy.", "known_errors": ["The checks against measurements give mean differences, for r²SCAN+rVV10 unless another method is named. Our marks were set beforehand. A value's is in brackets, and changes between compositions or stresses have to be within 50% of their size, with 80% going the right way.", "The lattice constant a, against AlScN and GaScN films: 0.8% off on 13 values (mark 1%); the changes are 31% off; 9 of 9 go the right way. This met our marks.", "The ratio c/a, against AlScN, AlBN, GaScN and ZnMgO films: 0.9% off on 20 values (mark 1.5%); the changes are 33% off; 12 of 12 go the right way. This met our marks.", "The HSE06 gap, against AlScN, AlBN, AlYN and ZnMgO films: 12% off on 13 values (mark 10%); the changes are 39% off; 7 of 8 go the right way. This missed our marks.", "The dopant's share past which rock salt is lower than wurtzite, against where it first appears in films: 33% off on 4 values (mark 25%). This missed our marks. It's 49% against 35 to 40% in AlScN, 37% against 58% in ZnMgO, and 19% against 30% in AlCrN.", "Other dopants weren't checked, nor the effects of vacancies or strain.", "VASP's r²SCAN+rVV10 differs by 1% on 7 energies (of 339 meV per formula unit on average).", "In undoped crystals, on 33 energies (of 350 meV per formula unit on average), the differences from the RPA are 3% for r²SCAN+rVV10, 5% for r²SCAN, 9% for PBEsol, 6% for LDA and 4% for HSE06.", "A doped cell's stress-free phases are searched twice, the second time harder. So a lower form may remain.", "Another quasi-random arrangement of the dopants changed 36 energies between phases by 5% on average, and 27 meV per formula unit at most."], "energy_over_the_wurtzite_phase_meV_per_formula_unit": {"layered hexagonal (held flat)": {"r²SCAN+rVV10": 116.8, "r²SCAN": 123.3, "PBEsol": 120.2, "LDA": 126.3, "HSE06": 129.5, "methods_agree_on_the_sign": "yes"}, "rock salt": {"r²SCAN+rVV10": 127.4, "r²SCAN": 169.9, "PBEsol": 174.3, "LDA": 168.7, "HSE06": 215.1, "methods_agree_on_the_sign": "yes"}, "zinc blende": {"r²SCAN+rVV10": 5.6, "r²SCAN": 5.3, "PBEsol": 3.7, "LDA": 3.4, "HSE06": 8.2, "methods_agree_on_the_sign": "yes"}}, "lowest_of_these": {"r²SCAN+rVV10": "wurtzite", "r²SCAN": "wurtzite", "PBEsol": "wurtzite", "LDA": "wurtzite", "HSE06": "wurtzite"}, "changes": {"from": "ZnO, stress-free", "the layered hexagonal (held flat) phase's energy over the wurtzite phase's, in meV per formula unit": {"r²SCAN+rVV10": 9.2, "r²SCAN": 4.5, "PBEsol": -1.5, "LDA": 1.9, "HSE06": -1.7, "methods_agree_on_the_sign": "too close to tell"}, "the rock salt phase's energy over the wurtzite phase's, in meV per formula unit": {"r²SCAN+rVV10": -24.3, "r²SCAN": -36.0, "PBEsol": -49.9, "LDA": -48.0, "HSE06": -48.3, "methods_agree_on_the_sign": "yes"}, "the zinc blende phase's energy over the wurtzite phase's, in meV per formula unit": {"r²SCAN+rVV10": -11.8, "r²SCAN": -12.7, "PBEsol": -10.3, "LDA": -9.8, "HSE06": -14.7, "methods_agree_on_the_sign": "yes"}, "the wurtzite phase's gap, in eV": {"r²SCAN+rVV10": 0.39, "r²SCAN": 0.37, "PBEsol": 0.4, "LDA": 0.4, "HSE06": 0.31, "methods_agree_on_the_sign": "yes"}, "the wurtzite phase's last filled and first empty levels, in eV": {"HSE06": [-0.2, 0.11]}}, "phases": {"wurtzite": {"search": "PET-MAD relaxed 195 starts, of which 181 kept this phase, and r²SCAN+rVV10 refined 11.", "r²SCAN+rVV10": {"a_A": 3.243, "c_A": 5.29, "c_over_a": 1.631, "mean_u": 0.3716, "least_and_most_buckling_of_a_column_A": [0.48, 1.03], "volume_per_cation_site_A3": 24.09, "by_element": {"Zn": {"coordination": 4.0, "bond_A": 1.97, "bader_charge_e": 1.28}, "La": {"coordination": 4.7, "bond_A": 2.36, "bader_charge_e": 2.1}, "O": {"coordination": 3.6, "bond_A": 1.979, "bader_charge_e": -1.29}}}, "r²SCAN": {"a_A": 3.255, "c_A": 5.308}, "PBEsol": {"a_A": 3.246, "c_A": 5.304}, "LDA": {"a_A": 3.204, "c_A": 5.242}, "gap_eV": {"r²SCAN+rVV10": 1.6, "r²SCAN": 1.63, "PBEsol": 1.12, "LDA": 1.21, "HSE06": 2.88}, "lowest_sites_found": [{"what": "cation vacancy", "bonded_sites": ["O", "O", "O", "O"], "nearest_dopant_A": 3.2, "nearest_vacancy_A": 3.2}, {"what": "cation vacancy", "bonded_sites": ["O", "O", "O", "O"], "nearest_dopant_A": 3.2, "nearest_vacancy_A": 3.2}]}, "layered hexagonal (held flat)": {"r²SCAN+rVV10": {"a_A": 3.442, "c_A": 4.579, "c_over_a": 1.33, "mean_u": 0.5, "least_and_most_buckling_of_a_column_A": [0.0, 0.0], "volume_per_cation_site_A3": 23.49, "by_element": {"Zn": {"coordination": 4.1, "bond_A": 2.008, "bader_charge_e": 1.3}, "La": {"coordination": 4.8, "bond_A": 2.338, "bader_charge_e": 2.07}, "O": {"coordination": 3.8, "bond_A": 2.019, "bader_charge_e": -1.31}}}, "r²SCAN": {"a_A": 3.451, "c_A": 4.617}, "PBEsol": {"a_A": 3.443, "c_A": 4.61}, "LDA": {"a_A": 3.402, "c_A": 4.538}, "gap_eV": {"r²SCAN+rVV10": 1.38, "r²SCAN": 1.43, "PBEsol": 0.93, "LDA": 1.02, "HSE06": 2.59}, "last_filled_and_first_empty_levels'_shifts_from_the_wurtzite_phase_eV": {"HSE06": [0.25, -0.04]}}, "rock salt": {"search": "PET-MAD relaxed 179 starts, of which 175 kept this phase, and r²SCAN+rVV10 refined 10.", "r²SCAN+rVV10": {"a_A": 4.359, "volume_per_cation_site_A3": 20.71, "by_element": {"Zn": {"coordination": 5.4, "bond_A": 2.106, "bader_charge_e": 1.32}, "La": {"coordination": 5.5, "bond_A": 2.38, "bader_charge_e": 2.08}, "O": {"coordination": 5.0, "bond_A": 2.115, "bader_charge_e": -1.32}}}, "r²SCAN": {"a_A": 4.377}, "PBEsol": {"a_A": 4.368}, "LDA": {"a_A": 4.315}, "gap_eV": {"r²SCAN+rVV10": 1.9, "r²SCAN": 1.88, "PBEsol": 1.28, "LDA": 1.46, "HSE06": 3.06}, "last_filled_and_first_empty_levels'_shifts_from_the_wurtzite_phase_eV": {"HSE06": [0.07, 0.25]}, "lowest_sites_found": [{"what": "cation vacancy", "bonded_sites": ["O", "O", "O", "O", "O", "O"], "nearest_dopant_A": 3.1, "nearest_vacancy_A": 3.1}, {"what": "cation vacancy", "bonded_sites": ["O", "O", "O", "O", "O", "O"], "nearest_dopant_A": 3.1, "nearest_vacancy_A": 3.1}]}, "zinc blende": {"search": "PET-MAD relaxed 171 starts, of which 171 kept this phase, and r²SCAN+rVV10 refined 18.", "r²SCAN+rVV10": {"a_A": 4.587, "volume_per_cation_site_A3": 24.13, "by_element": {"Zn": {"coordination": 4.0, "bond_A": 1.968, "bader_charge_e": 1.27}, "La": {"coordination": 4.8, "bond_A": 2.371, "bader_charge_e": 2.11}, "O": {"coordination": 3.6, "bond_A": 1.975, "bader_charge_e": -1.29}}}, "r²SCAN": {"a_A": 4.605}, "PBEsol": {"a_A": 4.595}, "LDA": {"a_A": 4.538}, "gap_eV": {"r²SCAN+rVV10": 1.52, "r²SCAN": 1.56, "PBEsol": 1.05, "LDA": 1.13, "HSE06": 2.78}, "last_filled_and_first_empty_levels'_shifts_from_the_wurtzite_phase_eV": {"HSE06": [0.02, -0.07]}, "lowest_sites_found": [{"what": "cation vacancy", "bonded_sites": ["O", "O", "O", "O"], "nearest_dopant_A": 3.2, "nearest_vacancy_A": 3.2}, {"what": "cation vacancy", "bonded_sites": ["O", "O", "O", "O"], "nearest_dopant_A": 3.2, "nearest_vacancy_A": 3.2}]}}, "r²SCAN+rVV10_structure_of_the_wurtzite_phase": {"cell_A": [[9.728, 0.0, 0.0], [0.0, 11.233, 0.0], [0.0, 0.0, 10.58]], "fractional_positions": {"Zn": "0.9950 0.0009 0.9991; 0.1465 0.2546 0.9927; 0.9915 0.1652 0.2484; 0.1599 0.4224 0.2387; 0.0149 0.0010 0.5006; 0.1205 0.2600 0.4950; 0.9756 0.1694 0.7460; 0.1616 0.4249 0.7544; 0.9914 0.5047 0.9993; 0.1644 0.7510 0.0035; 0.0012 0.6738 0.2488; 0.1693 0.9206 0.2566; 0.9987 0.5154 0.4938; 0.1810 0.7597 0.4972; 0.0043 0.6812 0.7532; 0.1578 0.9215 0.7525; 0.3244 0.0014 0.9998; 0.4831 0.2446 0.0170; 0.3081 0.1774 0.2379; 0.5048 0.4114 0.2256; 0.2945 0.1771 0.7596; 0.3361 0.4967 0.9844; 0.4912 0.7514 0.9905; 0.3210 0.6627 0.2535; 0.4959 0.9206 0.2406; 0.4951 0.7532 0.5139; 0.3277 0.6683 0.7495; 0.4980 0.9234 0.7601; 0.6628 0.0054 0.0002; 0.8253 0.2498 0.0053; 0.6583 0.1621 0.2573; 0.8360 0.4102 0.2469; 0.6935 0.9924 0.4994; 0.8085 0.2492 0.4908; 0.8596 0.4312 0.7430; 0.6629 0.4978 0.9768; 0.8293 0.7550 0.9917; 0.8384 0.9219 0.2466; 0.6893 0.5028 0.5161; 0.8509 0.7606 0.5187; 0.6631 0.6657 0.7443; 0.8166 0.9309 0.7503", "La": "0.3996 0.0660 0.5084; 0.3643 0.4279 0.5112; 0.6087 0.2828 0.7615; 0.6529 0.6573 0.2690", "O": "0.0048 0.0018 0.1859; 0.1440 0.2577 0.1764; 0.9751 0.1620 0.4337; 0.1434 0.4220 0.4236; 0.9915 0.0041 0.6875; 0.1374 0.2611 0.6836; 0.9856 0.1658 0.9330; 0.1574 0.4207 0.9394; 0.9918 0.5080 0.1853; 0.1653 0.7557 0.1903; 0.0062 0.6802 0.4359; 0.1865 0.9304 0.4421; 0.0086 0.5198 0.6802; 0.1672 0.7600 0.6852; 0.9970 0.6700 0.9391; 0.1601 0.9169 0.9408; 0.3308 0.0094 0.1895; 0.4904 0.2431 0.1969; 0.2946 0.2184 0.4138; 0.5478 0.4755 0.3911; 0.3251 0.0082 0.7112; 0.4297 0.2451 0.6427; 0.3185 0.1707 0.9421; 0.4989 0.4027 0.9390; 0.3325 0.4989 0.1803; 0.4752 0.7571 0.1771; 0.3401 0.6671 0.4386; 0.5302 0.9034 0.4238; 0.3247 0.5049 0.7032; 0.4949 0.7563 0.6992; 0.3258 0.6664 0.9381; 0.4947 0.9215 0.9454; 0.6682 0.9985 0.1871; 0.8236 0.2451 0.1902; 0.6494 0.1548 0.4408; 0.8396 0.4182 0.4332; 0.6512 0.0064 0.6805; 0.8306 0.2679 0.6755; 0.6537 0.1722 0.9493; 0.8341 0.4118 0.9271; 0.6772 0.4816 0.1598; 0.8399 0.7577 0.1804; 0.6799 0.6767 0.4853; 0.8534 0.9150 0.4332; 0.6733 0.4930 0.6970; 0.8324 0.7596 0.7031; 0.6616 0.6686 0.9367; 0.8266 0.9225 0.9373"}}, "run_times": ["one phase's search with PET-MAD, and its r²SCAN+rVV10 relaxations in our DFT code, 6 runs (94 atoms): 657 to 2,339 s each on 8 vCPUs (AMD EPYC 9755, Intel Xeon).", "one route's r²SCAN+rVV10 relaxations and elastic bands in our DFT code, with starts and steps from PET-MAD (94 atoms): 775 s on 8 vCPUs (AMD EPYC 9755).", "r²SCAN+rVV10 single points in our DFT code, with a search for lower electronic states and Bader charges (94 atoms): 636 s on 8 vCPUs (AMD EPYC 9755).", "the phases, bands and saddle relaxed again in r²SCAN, in our DFT code, with steps from PET-MAD (94 atoms): 843 s on 8 vCPUs (AMD EPYC 9755).", "r²SCAN single points in our DFT code, with a search for lower electronic states (94 atoms): 174 s on 8 vCPUs (AMD EPYC 9755).", "the phases, bands and saddle relaxed again in PBEsol, in our DFT code, with steps from PET-MAD (94 atoms): 789 s on 8 vCPUs (AMD EPYC 9755).", "PBEsol single points in our DFT code, with a search for lower electronic states (94 atoms): 126 s on 8 vCPUs (AMD EPYC 9755).", "the phases, bands and saddle relaxed again in LDA, in our DFT code, with steps from PET-MAD (94 atoms): 700 s on 8 vCPUs (AMD EPYC 9755).", "LDA single points in our DFT code, with a search for lower electronic states (94 atoms): 115 s on 8 vCPUs (AMD EPYC 9755).", "HSE06 single points in our DFT code, with a search for lower electronic states (94 atoms): 44 s on one H100."]}